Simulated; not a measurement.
{"title": "On bare β-Ga₂O₃(010), one Ga atom takes 3 Cl and then 2 CO", "sort": "ligand addition", "process": "A model of a step in thermal atomic layer etching. Materials and reagents are varied systematically, so this pair needn't be a known or workable etch.", "surface": "bare β-Ga₂O₃(010). The reacting atom is one of the top Ga atoms, chosen for its low coordination. It starts with 3 O as neighbours.", "notation": "Each energy is that of its equation's right side less the left, so it's negative where energy is released. What isn't in square brackets is a gas.", "series": [{"series": "On oxides, a metal atom takes 3 Cl and then 2 CO", "what_changes": "the surface", "here": "bare β-Ga₂O₃(010)"}, {"series": "On bare β-Ga₂O₃(010), one Ga atom takes 3 Cl and then 2 of a neutral base", "what_changes": "the ligand", "here": "CO"}, {"series": "On bare β-Ga₂O₃(010), one Ga atom takes 3 Cl and then one CO after another", "what_changes": "their number", "here": 2}], "method": {"slab": "The slab was cut from the bulk crystal, with 6 planes, of which the lowest 2 are held. Its back is bare and relaxed. For this record DFT relaxed all but the 40 held atoms of the slab's 120 (Ga₄₈O₇₂), in a periodic cell of 11.59 by 12.21 Å at 104° (1.37 nm²) that is 27.5 Å high.", "dft": "Plane-wave PAW DFT in our DFT code, with a cutoff of 570 eV (around which the plane waves fade out), the Γ point alone, Gaussian smearing of 0.02 eV and a dipole correction. Each gas is one molecule in a box, at the same cutoff. Structures were converged on r²SCAN+rVV10's own forces, to 0.03 eV/Å unless a doubt says otherwise, by our optimiser, in which a learned potential only chooses the next point. Each energy is then a single point with a search for lower electronic states, magnetic ones included. The values in HSE06-D3(BJ), rev-vdW-DF2, RPBE and ωB97M-V are such single points on r²SCAN+rVV10's structures, and not those methods' own minima or saddles. RPBE has no dispersion term, so can put a state that dispersion binds, as it does a large adsorbed molecule, far too high.", "search": "Each changed surface was searched with the potential PET-MAD-S 1.6, learned from r²SCAN without spin, with D3(BJ) added, in 576 to 912 relaxations from random starts, short hot dynamics, ligands placed anew, hops of anions and hops of protons. Only forms in which every ligand is whole and bonded to the reacting atom, and no other metal atom has moved by over 1.6 Å, were counted. Those counts include a deeper search, from new starts and with more moves of anions, for the surface with 3 Cl and 1 CO on its Ga atom and 3 H on its O atoms, the surface with 3 Cl and 2 CO on its Ga atom and 3 H on its O atoms and the surface without its Ga atom and with 3 H in its place. Some of its starts had the Cl and OH where other ligands' searches had put them. The vacancy was also searched without the limit on moves, which gained 0.1 eV at most. Molecules' shapes and spins were searched with the learned potential OrbMol-v2. DFT relaxed the lowest one or few of each, and its own lowest is given. A lower form may exist.", "crystal": "The bulk crystal is Ga₂O₃ in the space group C2/m, relaxed in r²SCAN+rVV10, with a 7×7×4 mesh of k-points."}, "known_errors": ["This sort of step hasn't been checked against measurements on surfaces.", "A search with twice the effort and another seed led DFT to a form of one of the changed surfaces over 0.1 eV lower in 11 of 46 repeated cases (by up to 1.33 eV). Those repeats were made without any deeper search. On halides, slabs with 1.5 to 2.1 times the atoms changed 12 cases' energies by 0.076 eV on average (2.1% of their mean size), and by at most 0.22. VASP, on the same structures and where it found the same total moments, changed 26 cases' energies by 0.035 eV on average (1.3% of their mean size), and by at most 0.18. A finer k-mesh changed 24 cases' energies by 0.007 eV on average (0.2% of their mean size), and by at most 0.08.", "With two or more ligands on the atom, one search alone can miss a far lower form. ", "Molecules and crystals passed our check of the changes between like cases, against measured or tabulated enthalpies, which include the vibrations that these energies lack. r²SCAN+rVV10's mean errors, with their shares of the enthalpies' mean size, were 0.17 eV (5%) for 19 sublimations of halides, 0.10 eV (9%) for 13 gaseous dimers and adducts, 0.31 eV (33%) for 9 gas reactions that each exchange two to four F for Cl (half of it from InF₃ alone) and 0.33 eV (35%) for 4 reactions that form gaseous acetylacetonates. In the first two groups its values mostly lie above the enthalpies. On r²SCAN+rVV10's structures the four shares were 4, 8, 50 and 52% in HSE06-D3(BJ); 11, 10, 39 and 46% in rev-vdW-DF2; 43, 42, 41 and 53% in RPBE; 4, 5, 35 and 24% in ωB97M-V.", "Energies are electronic ones, extrapolated to no smearing, with no zero-point, thermal or entropy terms and no spin–orbit coupling. They hold for this slab and coverage, and the slab's size wasn't varied for this case.", "These are differences between minima. No barrier was calculated, nor any decomposition of the ligands, and each gas is the one written molecule, though some would condense or form larger ones."], "values": [{"quantity": "energy to take up the last ligand", "definition": "[the surface with 3 Cl and 1 CO on its Ga atom and 3 H on its O atoms] + CO → [the surface with 3 Cl and 2 CO on its Ga atom and 3 H on its O atoms]", "eV": {"r²SCAN+rVV10": 0.09, "HSE06-D3(BJ)": 0.14, "rev-vdW-DF2": 0.1, "RPBE": 0.41, "ωB97M-V": 0.25}, "agreement": "The 4 methods with dispersion agree on the sign, and span 0.16 eV. RPBE, without dispersion, has the same sign as r²SCAN+rVV10."}, {"quantity": "energy for the atom to leave with its ligands", "definition": "[the surface with 3 Cl and 2 CO on its Ga atom and 3 H on its O atoms] → [the surface without its Ga atom and with 3 H in its place] + GaCl₃(CO)₂", "eV": {"r²SCAN+rVV10": 2.95, "HSE06-D3(BJ)": 2.91, "rev-vdW-DF2": 2.42, "RPBE": 0.71, "ωB97M-V": 2.75}, "agreement": "The 4 methods with dispersion agree on the sign, and span 0.53 eV, or 18% of r²SCAN+rVV10's value. RPBE, without dispersion, has the same sign as r²SCAN+rVV10."}, {"quantity": "energy of the whole removal from this site", "definition": "[the starting surface] + 3 HCl + 2 CO → [the surface without its Ga atom and with 3 H in its place] + GaCl₃(CO)₂", "eV": {"r²SCAN+rVV10": -4.53, "HSE06-D3(BJ)": -4.53, "rev-vdW-DF2": -4.17, "RPBE": -4.07, "ωB97M-V": -4.35}, "agreement": "The 4 methods with dispersion agree on the sign, and span 0.36 eV, or 8% of r²SCAN+rVV10's value. RPBE, without dispersion, has the same sign as r²SCAN+rVV10."}, {"quantity": "energy of the whole removal from the bulk crystal", "definition": "[one Ga atom's share of the bulk crystal] + 3 HCl + 2 CO → GaCl₃(CO)₂ + 1.5 H₂O", "eV": {"r²SCAN+rVV10": -0.55, "HSE06-D3(BJ)": -0.65, "rev-vdW-DF2": -0.65, "RPBE": -1.15, "ωB97M-V": -0.42}, "agreement": "The 4 methods with dispersion agree on the sign, and span 0.23 eV, or 42% of r²SCAN+rVV10's value. RPBE, without dispersion, has the same sign as r²SCAN+rVV10."}], "notes": ["In the search for the surface with 3 Cl and 1 CO on its Ga atom and 3 H on its O atoms, the learned potential met a form 1.00 eV below its own lowest, in which a ligand broke up or bonded to another atom than a metal's, and which DFT didn't calculate (DFT met a form 0.35 eV lower in which a ligand broke up or bonded to another atom than a metal's). That form was passed over, so the state may be metastable.", "With 3 Cl and 1 CO, 2 of the surface's own O have changed site. That state's energy includes this, on which the methods can differ much.", "With 3 Cl and 1 CO, the Ga atom has moved 4.3 Å from its site, and is already partly removed.", "With 3 Cl and 1 CO, a ligand is mainly bonded to a neighbouring Ga atom.", "In the search for the surface with 3 Cl and 2 CO on its Ga atom and 3 H on its O atoms, the learned potential met a form 1.35 eV below its own lowest, in which a ligand was no longer bonded to the reacting atom, and which DFT didn't calculate. That form was passed over, so the state may be metastable.", "With 3 Cl and 2 CO, 1 of the surface's own O has changed site. That state's energy includes this, on which the methods can differ much.", "With 3 Cl and 2 CO, the Ga atom has moved 3.0 Å from its site, and is already partly removed.", "Around the vacancy, 1 of the surface's own O has changed site. That state's energy includes this, on which the methods can differ much."], "states": {"about": "All of these are r²SCAN+rVV10's, unless a key names another method. An atom's number is its place in the cell, and a bonded neighbour is any atom within about 1.3 times the sum of the covalent radii. A slab's gap and edges are those of the whole thin slab at its k-points, surface states and underside included, so they aren't the material's own. Where a molecule has no bound empty level, its LUMO is a state of its box. The dipole is the whole cell's, and is positive where its positive end is on top. Numbers differ from state to state. Positions are those of the reacting atom, its ligands and their bonded neighbours, or of the atoms around a vacancy, with the vacuum along +z.", "each": [{"state": "the starting surface", "formula": "Ga₄₈O₇₂", "bonded_neighbours_Å": {"Ga104": "O111 1.73, O116 1.79, O98 1.83"}, "bonds_that_tie_it_to_the_surface_Å": {"Ga104": [1.73, 1.79, 1.83]}, "bader_charges_e": {"Ga104": 1.85}, "gap_eV": {"r²SCAN+rVV10": 1.92, "HSE06-D3(BJ)": 3.11}, "band_edges_from_the_vacuum_eV": {"r²SCAN+rVV10": {"highest_filled": -6.41, "lowest_empty": -4.48}, "HSE06-D3(BJ)": {"highest_filled": -7.19, "lowest_empty": -4.08}}, "dipole_e_Å": 0.0}, {"state": "the surface with 3 Cl and 1 CO on its Ga atom and 3 H on its O atoms", "formula": "Ga₄₈CH₃O₇₃Cl₃", "other_starts_relaxed_by_dft_lie_higher_by_eV": [0.0, 0.0, 0.63, 1.54, 1.54, 1.63], "bonded_neighbours_Å": {"Ga104": "O116 1.82, O112 1.86, C127 2.29, Cl122 2.30, Cl125 2.40", "H121": "O111 0.97", "H124": "O118 1.04", "H126": "O98 0.99"}, "bonds_that_tie_it_to_the_surface_Å": {"Ga104": [1.82, 1.86]}, "ligands'_bonds_to_metal_atoms_Å": ["Cl: Cl122–Ga104 2.30, Cl122–Ga107 2.60", "Cl: Cl123–Ga102 2.20, Cl123–Ga104 2.85", "Cl: Cl125–Ga103 2.40, Cl125–Ga104 2.40", "CO: C127–Ga104 2.29"], "rise_from_its_starting_place_Å": 1.82, "bader_charges_e": {"Ga104": 1.86, "Cl122": -0.62, "Cl123": -0.62, "Cl125": -0.61, "C127": 1.2, "sum over the ligands": -1.81}, "gap_eV": {"r²SCAN+rVV10": 2.05, "HSE06-D3(BJ)": 3.24}, "dipole_e_Å": 0.12}, {"state": "the surface with 3 Cl and 2 CO on its Ga atom and 3 H on its O atoms", "formula": "Ga₄₈C₂H₃O₇₄Cl₃", "other_starts_relaxed_by_dft_lie_higher_by_eV": [1.31, 1.36], "bonded_neighbours_Å": {"Ga104": "O116 1.85, Cl123 2.18, Cl121 2.38, Cl122 2.46, C127 2.26, C129 2.36", "H124": "O98 0.99", "H125": "O111 0.97", "H126": "O118 1.02"}, "bonds_that_tie_it_to_the_surface_Å": {"Ga104": [1.85]}, "ligands'_bonds_to_metal_atoms_Å": ["Cl: Cl121–Ga102 2.26, Cl121–Ga104 2.38", "Cl: Cl122–Ga104 2.46, Cl122–Ga108 2.30", "Cl: Cl123–Ga104 2.18", "CO: C127–Ga104 2.26", "CO: C129–Ga104 2.36"], "rise_from_its_starting_place_Å": 2.25, "bader_charges_e": {"Ga104": 1.79, "Cl121": -0.6, "Cl122": -0.6, "Cl123": -0.58, "C127": 1.17, "C129": 1.2, "sum over the ligands": -1.75}, "gap_eV": {"r²SCAN+rVV10": 2.03, "HSE06-D3(BJ)": 3.22}, "band_edges_from_the_vacuum_eV": {"r²SCAN+rVV10": {"highest_filled": -6.47, "lowest_empty": -4.44}, "HSE06-D3(BJ)": {"highest_filled": -7.27, "lowest_empty": -4.05}}, "dipole_e_Å": -0.04}, {"state": "CO", "formula": "CO", "bader_charges_e": {"C1": 1.21}}, {"state": "the surface without its Ga atom and with 3 H in its place", "formula": "Ga₄₇H₃O₇₂", "other_starts_relaxed_by_dft_lie_higher_by_eV": [0.09, 0.23], "bonded_neighbours_Å": {"H120": "O98 0.98", "H121": "O110 0.97", "H122": "O115 0.97", "O98": "H120 0.98, Ga64 1.88, Ga88 1.96", "O115": "H122 0.97, Ga107 1.87, Ga86 2.17", "Ga85": "O99 1.89, O71 1.91, O93 1.95, O75 1.95, O114 1.97", "Ga88": "O109 1.82, O70 1.94, O98 1.96, O96 1.98, O113 2.21", "Ga86": "O111 1.84, O72 1.92, O94 2.00, O100 2.02, O115 2.17", "Ga101": "O109 1.77, O112 1.84, O99 1.89, O110 1.98", "O110": "H121 0.97, Ga103 1.92, Ga101 1.98", "Ga103": "O111 1.78, O97 1.87, O114 1.88, O110 1.92"}, "gap_eV": {"r²SCAN+rVV10": 1.98, "HSE06-D3(BJ)": 3.16}, "dipole_e_Å": 0.21}, {"state": "GaCl₃(CO)₂", "formula": "GaC₂O₂Cl₃", "bonded_neighbours_Å": {"Ga1": "Cl3 2.14, Cl4 2.14, Cl2 2.14, C7 2.42, C5 2.42"}, "bader_charges_e": {"Ga1": 1.68, "Cl2": -0.58, "Cl3": -0.58, "Cl4": -0.58, "C5": 1.19, "C7": 1.19}, "homo_lumo_gap_eV": {"r²SCAN+rVV10": 5.11, "HSE06-D3(BJ)": 6.31}}, {"state": "HCl", "formula": "HCl", "bonded_neighbours_Å": {"H1": "Cl2 1.28"}, "bader_charges_e": {"H1": 0.29, "Cl2": -0.29}}, {"state": "H₂O", "formula": "H₂O", "bonded_neighbours_Å": {"H1": "O2 0.96"}, "bader_charges_e": {"H1": 0.57, "O2": -1.14}}]}, "run_times": ["r²SCAN+rVV10 relaxation in our DFT code, with the learned potential PET-MAD choosing the steps, 22 runs (120 to 130 atoms): 57 to 303 s each on 16 vCPUs (AMD EPYC, Intel Xeon).", "r²SCAN+rVV10 single point in our DFT code, with a search for lower electronic states, 22 runs (120 to 130 atoms): 66 to 236 s each on 16 vCPUs (AMD EPYC, AMD EPYC 9755, Intel Xeon).", "search for low forms with the learned potential PET-MAD and D3(BJ), 26 runs (122 to 150 atoms): 727 to 4,995 s each on 16 vCPUs (AMD EPYC, Intel Xeon).", "search for low forms with the learned potential PET-MAD and D3(BJ) (120 atoms): 2,287 s on 32 vCPUs (AMD EPYC).", "rev-vdW-DF2 single point in our DFT code, with a search for lower electronic states, 5 runs (120 to 130 atoms): 42 to 192 s each on 16 vCPUs (AMD EPYC, AMD EPYC 9755, Intel Xeon).", "RPBE single point in our DFT code, with a search for lower electronic states, 5 runs (120 to 130 atoms): 30 to 201 s each on 16 vCPUs (AMD EPYC, Intel Xeon).", "HSE06-D3(BJ) single point in our DFT code, with a search for lower electronic states, 2 runs (120 to 122 atoms): 12 to 14 s each on one H200.", "ωB97M-V single point in our DFT code, with a search for lower electronic states, 2 runs (120 to 122 atoms): 27 to 41 s each on one H200.", "HSE06-D3(BJ) single point in our DFT code, with a search for lower electronic states, 2 runs (122 to 128 atoms): 21 to 23 s each on one H100.", "ωB97M-V single point in our DFT code, with a search for lower electronic states, 2 runs (122 to 128 atoms): 35 to 39 s each on one H100.", "HSE06-D3(BJ) single point in our DFT code, with a search for lower electronic states (130 atoms): 460 s on 16 vCPUs (Intel Xeon).", "ωB97M-V single point in our DFT code, with a search for lower electronic states (130 atoms): 999 s on 16 vCPUs (Intel Xeon).", "search for a molecule's low forms with the learned potential OrbMol-v2, 4 runs (2 to 8 atoms): 7 to 13 s each on 8 vCPUs (AMD EPYC).", "r²SCAN+rVV10 relaxation of a molecule in our DFT code, with the learned potential OrbMol-v2 choosing the steps, 4 runs (2 to 8 atoms): 11 to 71 s each on 16 vCPUs (AMD EPYC, Intel Xeon).", "r²SCAN+rVV10 single point of a molecule in our DFT code, with a search for lower electronic states, 4 runs (2 to 8 atoms): 32 to 97 s each on 8 vCPUs (AMD EPYC, Intel Xeon).", "rev-vdW-DF2 single point of a molecule in our DFT code, with a search for lower electronic states, 4 runs (2 to 8 atoms): 18 to 68 s each on 8 vCPUs (AMD EPYC, Intel Xeon).", "RPBE single point of a molecule in our DFT code, with a search for lower electronic states, 4 runs (2 to 8 atoms): 9 to 20 s each on 8 vCPUs (AMD EPYC).", "HSE06-D3(BJ) single point of a molecule in our DFT code, with a search for lower electronic states, 3 runs (2 to 3 atoms): 17 to 20 s each on 8 vCPUs (AMD EPYC).", "ωB97M-V single point of a molecule in our DFT code, with a search for lower electronic states, 3 runs (2 to 3 atoms): 60 to 92 s each on 8 vCPUs (AMD EPYC).", "HSE06-D3(BJ) single point of a molecule in our DFT code, with a search for lower electronic states (8 atoms): 66 s on 16 vCPUs (Intel Xeon).", "ωB97M-V single point of a molecule in our DFT code, with a search for lower electronic states (8 atoms): 64 s on 16 vCPUs (AMD EPYC).", "r²SCAN+rVV10 single point of the bulk crystal in our DFT code, with a search for lower electronic states (10 atoms): 12 s on 16 vCPUs (AMD EPYC).", "rev-vdW-DF2 single point of the bulk crystal in our DFT code, with a search for lower electronic states (10 atoms): 10 s on 16 vCPUs (AMD EPYC).", "RPBE single point of the bulk crystal in our DFT code, with a search for lower electronic states (10 atoms): 10 s on 16 vCPUs (AMD EPYC).", "HSE06-D3(BJ) single point of the bulk crystal in our DFT code, with a search for lower electronic states (10 atoms): 19 s on one H100.", "ωB97M-V single point of the bulk crystal in our DFT code, with a search for lower electronic states (10 atoms): 25 s on one H100."]}